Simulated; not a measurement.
{"formula": "Sc9Zr4In11", "space_group": "Cmmm", "property": "magnetic ground state among collinear orders", "method": {"name": "r²SCAN", "program": "dft", "known_error": "On metals with no moment on V to Ni or in an f shell in our tests, it told rightly whether a magnet has a net moment or is an antiferromagnet in 4 of 7, gave moments to 7 of 18 that have no magnetic order, and made weak magnets' moments several times too large. Its competing phases and elements may have used any of our builds. Put on one zero, their energies agreed within 0.13 meV per atom in nine of ten, but about one magnetic run in fifty ended in another state."}, "notes": ["The moments are spins alone, and a site's is that within a sphere whose radius is about 0.4 of its atom's shortest bond.", "A label such as Sc1 counts that element's sites, in the structure's order.", "r²SCAN can give a metal moments that are too large, or that the real one lacks, and can choose the wrong order."], "caution": "Some of these results are doubtful; see the notes after them.", "values": {"magnetic_order": "antiferromagnetic", "kind_of_order_is_decided_in_this_method": false, "net_moment_μB_per_formula_unit": 0.0, "site_moments_μB": {"Sc1": [0.05, -0.05], "Sc2": [0.37, -0.37], "Sc3": [0.43, -0.43], "Zr": [0.58, -0.58, 0.5, -0.5]}, "list_of_orders": [{"order": "the ground state's order (spins opposed in all of the Zr–Zr pairs at 3.12 Å, none at 3.15 Å, none of the Sc2–Sc3 pairs at 3.22 Å and none of the Sc2–Sc2 pairs at 3.31 Å)", "energy_meV_per_magnetic_atom": -4.3}, {"order": "spins opposed in none of the Zr–Zr pairs at 3.15 Å, none of the Sc2–Sc3 pairs at 3.22 Å and all of the Sc2–Sc2 pairs at 3.31 Å (0.5 μB on only half of the Zr)", "energy_meV_per_magnetic_atom": -1.0}, {"order": "spins opposed in all of the Zr–Zr pairs at 3.12 Å, none at 3.15 Å, half of the Sc2–Sc3 pairs at 3.22 Å and none of the Sc2–Sc2 pairs at 3.31 Å", "energy_meV_per_magnetic_atom": -0.9}, {"order": "parallel spins (0.2 μB on Zr)", "energy_meV_per_magnetic_atom": 0}]}, "structure": {"cell": {"a": 18.07, "b": 18.895, "c": 3.152}, "sites": [["Sc", "2a", 0, 0, 0], ["Sc", "8p", 0.1188, 0.4124, 0], ["Sc", "8p", 0.1234, 0.2426, 0], ["Zr", "8p", 0.141, 0.0817, 0], ["In", "2c", 0.5, 0, 0.5], ["In", "4h", 0.2638, 0, 0.5], ["In", "4j", 0, 0.146, 0.5], ["In", "4j", 0, 0.3245, 0.5], ["In", "8q", 0.2431, 0.331, 0.5]], "relaxed_in": "r²SCAN", "starting_structure": "a calculated one from the Alexandria database"}, "ground_state": {"method": "r²SCAN", "program": "dft", "energy_above_hull_meV_per_atom": 68}, "notes_on_the_results": {"notes": ["By their coarse meshes of k-points, the list's energies can be several meV off.", "The magnetic order is undecided, since the lowest states are too close to rank with confidence. One of them has a net moment of 2.3 μB per formula unit, and the values are for another. Spins are parallel out to 3.06 Å, and opposed in all of the Zr–Zr pairs at 3.09 Å and in none of the Sc2–Sc2 pairs at 3.15 Å.", "This is the lowest state found from 83 collinear starts. The list's distances and energies, per magnetic atom, are from rougher runs with fewer k-points, on the structure relaxed from parallel spins. With the two compared states relaxed and with the full k-points, this state lies 6.3 meV per magnetic atom below parallel spins. The list leaves out further states, from −0.5 up. The atoms that count as magnetic here are 8/9 of the Sc and all of the Zr."]}}